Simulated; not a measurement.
{"material": "amorphous Si₈₇O₇C₆ at 2.470 g/cm³", "nominal_atomic_percent": {"C": 6.0, "O": 7.0, "Si": 87.0}, "how_its_cells_were_made": "Learned potentials (NEPs) cooled 6 melts of about 100 atoms (starting temperature 2200 to 2400 K) at 4.8 to 21 K/ps, at the stated density. Of several coolings of each, the amorphous one of lowest energy was annealed by the learned potential PET-MAD. The amorphous ones were 3 from NEP89 and 3 from the NEP fitted to PBEsol. VASP, in r²SCAN+rVV10 without spin, then relaxed each glass's atoms at 0 K. Springs hindered gas molecules from forming while it was hot, and O from bonding to C or H. The density is an input. So fast a quench leaves far more dangling bonds than a real film has, and the composition may really crystallise or unmix.", "cell": "Number 2 of 6. One cell's values scatter about the glass's.", "atoms_in_the_cell": {"C": 6, "O": 7, "Si": 87}, "structure": {"method": "A learned potential's quench, last relaxed in r²SCAN+rVV10 by our DFT code.", "cubic_cell_side_angstrom": 12.088, "positions_angstrom": {"C": [[0.35, 3.92, 11.03], [8.74, 5.92, 1.98], [2.55, 4.93, 1.22], [11.23, 7.97, 2.05], [10.26, 6.32, 11.49], [11.57, 4.74, 1.55]], "O": [[0.94, 9.42, 0.07], [0.99, 6.52, 11.56], [11.87, 6.18, 9.25], [1.93, 7.58, 1.71], [1.23, 9.87, 2.6], [1.4, 2.49, 1.15], [3.42, 7.34, 11.71]], "Si": [[3.74, 0.22, 1.0], [8.2, 0.43, 0.49], [4.89, 10.27, 10.15], [3.09, 6.65, 8.26], [2.07, 0.85, 10.15], [4.87, 2.05, 1.9], [10.33, 9.99, 4.91], [11.38, 0.44, 7.99], [7.28, 4.45, 6.98], [10.24, 8.21, 11.19], [7.04, 4.4, 4.53], [11.31, 8.04, 3.99], [9.41, 3.61, 7.57], [9.94, 9.15, 1.28], [6.76, 5.82, 10.23], [10.57, 6.0, 4.69], [1.24, 7.89, 5.23], [2.12, 9.66, 4.0], [4.04, 3.19, 5.33], [5.8, 2.15, 10.35], [11.17, 6.94, 7.95], [10.44, 3.2, 1.39], [4.43, 9.67, 3.79], [7.45, 8.03, 4.41], [7.21, 6.99, 1.6], [10.24, 11.53, 1.18], [9.36, 3.13, 9.9], [4.47, 8.62, 11.82], [4.62, 10.19, 1.5], [10.51, 6.27, 1.29], [5.03, 7.63, 7.3], [5.17, 7.69, 4.9], [7.87, 9.11, 2.36], [9.49, 1.36, 7.02], [0.77, 8.72, 1.54], [5.09, 4.29, 10.93], [2.27, 5.96, 6.15], [6.25, 2.58, 8.05], [5.19, 11.54, 5.09], [7.51, 2.24, 3.87], [7.13, 9.77, 10.84], [3.97, 5.49, 4.5], [6.55, 7.64, 11.58], [10.45, 11.81, 3.47], [3.44, 11.42, 6.62], [1.49, 11.39, 5.34], [0.85, 2.25, 7.78], [4.07, 2.96, 7.61], [8.81, 5.09, 11.07], [0.8, 0.82, 3.63], [5.66, 5.39, 2.71], [4.3, 4.23, 1.1], [2.16, 4.93, 3.1], [11.77, 10.72, 6.58], [4.25, 0.38, 10.81], [11.9, 0.34, 11.72], [7.22, 2.29, 1.56], [0.94, 3.96, 6.18], [9.17, 9.63, 9.72], [11.14, 2.52, 3.58], [6.86, 10.64, 0.94], [8.52, 5.98, 3.84], [4.77, 9.87, 7.86], [11.95, 4.74, 3.38], [1.56, 3.16, 9.83], [0.33, 9.11, 10.62], [6.71, 10.83, 6.79], [8.39, 4.26, 1.1], [7.03, 6.57, 8.04], [8.98, 8.01, 7.98], [2.28, 6.59, 0.48], [11.22, 11.08, 9.88], [11.87, 5.69, 10.79], [0.52, 8.7, 7.31], [11.13, 2.54, 11.3], [7.53, 0.61, 7.99], [7.93, 1.25, 10.33], [9.46, 1.41, 4.71], [2.07, 8.72, 9.04], [2.82, 1.07, 7.96], [8.41, 9.32, 6.09], [11.03, 5.03, 6.68], [1.94, 2.89, 4.33], [1.47, 0.85, 1.34], [5.3, 1.61, 4.19], [3.41, 4.52, 9.26], [1.0, 4.01, 0.68]]}}, "density": {"method": "It's an input.", "g_per_cm3": 2.47}, "pressure": {"method": "The static pressure at that density, in r²SCAN+rVV10 by our DFT code.", "known_error": "It was within 1.5 GPa of VASP's in 19 films. It depends on the quench, and isn't a prediction of a deposited film's stress.", "gpa": 1.3}, "thermal_conductivity": {"method": "Calculated by the harmonic theory of Allen and Feldman, in r²SCAN+rVV10 without spin, by our plane-wave PAW DFT code. That relaxed the cell's atoms again at its volume, to 0.003 eV/Å, and found its force constants by perturbation theory, at 500 eV and the k-point (¼, ¼, ¼). They were interpolated to 4×4×4 wavevectors. The long-ranged forces of the Born charges are left out in this cell, where the filled and empty levels at that k-point, which may be a defect's, lie within 0.5 eV, and the levels there are smeared by 0.05 eV. A mode's diffusivity sums its couplings to the others by the heat flux, and we gave that sum's delta function a Gaussian's standard deviation of 1.2 meV, which is four spacings of the lower half of the modes. The modes have Bose–Einstein statistics, and the structure is frozen at every temperature. Anharmonicity, the long free paths of sound waves, any electrons' heat and a film's interfaces are left out.", "known_error": "It failed its check, and can read far too low. For 17 films of silicon nitride, silicon and carbon at room temperature, it gave a median 0.7 of the measured value, and 0.4 to 1.0 for eight in ten. It told them apart no better than one constant does. Hydrogenated silicon came out at a third of the measured value, and a bulk diamond-like carbon at under a tenth. Three carbon films read 0.8 to 1.5 at room temperature, and 0.4 to 0.9 at 100 K.", "cautions": ["Some of these results are doubtful; see the notes after them."], "at_300_k_w_per_m_k": 0.781, "along_x_y_and_z_at_300_k_w_per_m_k": [0.749, 0.802, 0.792], "by_temperature_w_per_m_k": {"100 K": 0.456, "150 K": 0.608, "200 K": 0.696, "250 K": 0.748, "300 K": 0.781, "400 K": 0.817, "500 K": 0.836, "600 K": 0.846}, "notes_on_the_results": {"cautions": ["In this cell, halving or doubling the Gaussian changes the value at 300 K by 10%.", "In this cell, halving or doubling the Gaussian changes the value at 100 K by 17%."]}}, "run_times": ["r²SCAN+rVV10 relaxation, perturbation theory and Allen–Feldman sums in our DFT code (100 atoms): 733 s on 16 vCPUs (AMD EPYC)."]}